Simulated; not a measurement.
{"formula": "TiCoZn", "space_group": "Cmcm", "property": "relaxed structure and formation energy", "method": {"name": "r²SCAN", "program": "dft", "known_error": "On magnetic metals in our tests, it missed measured formation enthalpies by 0.08 eV per atom and volumes by 2% on average. Its competing phases and elements may have used any of our builds. Put on one zero, their energies agreed within 0.13 meV per atom in nine of ten, but about one magnetic run in fifty ended in another state."}, "notes": ["A learned potential took the relaxation's first steps, and DFT finished it. No distortion of lower symmetry was looked for, except any that an order of spins or orbitals brings, so the crystal may be unstable against one.", "The hull is built from a list of measured and predicted phases of these elements, in the same method. Most of those were relaxed by a learned potential and then loosely by DFT, which in a few left the potential's cell as it was.", "In our tests the cohesive energies of 22 transition metals missed by 0.4 eV per atom on average, and a compound carries its elements' errors in proportion.", "The states at the Fermi level are averaged over about 0.1 eV.", "The formation energy is relative to ω-Ti (lower in r²SCAN than its usual form), ferromagnetic fcc Co (lower in r²SCAN than its usual form) and hcp Zn.", "Our list of phases has no other structure of this formula, so none was compared.", "r²SCAN puts the magnetic metals Cr, Fe and Co too low in energy beside many of their compounds, so one that has been made can seem unstable, most of all where that element is among its competing phases. In our tests, the formation energies of CoSb, Co₂P, Zr₂Co, HfCo₂, FeGe, FeSi and Cr₃Si lay about 0.1 to 0.2 eV per atom above measured ones, but those of Pt's alloys with Cr or Fe (CrPt₃, FePt, FePt₃ and Fe₃Pt) lay about as far below."], "caution": "Some of these results are doubtful; see the notes after them.", "values": {"formation_energy_eV_per_atom": -0.241, "energy_above_hull_meV_per_atom": 78, "cohesive_energy_eV_per_atom": 3.87, "band_gap_eV": 0.0, "states_at_fermi_level_per_eV_per_atom": 0.53, "unenhanced_sommerfeld_coefficient_mJ_per_K2_per_mol_of_atoms": 1.24, "density_g_per_cm3": 7.16, "volume_Å3_per_atom": 13.31, "magnetic_order": "antiferromagnetic", "kind_of_order_is_decided_in_this_method": false, "net_moment_μB_per_formula_unit": 0.0, "dimensions_of_bonding": 3, "is_polar": false, "nearest_neighbours_Å": {"Zn–Zn": 2.46, "Co–Zn": 2.49, "Ti–Co": 2.52}, "neighbours": {"Ti": "5 Co (2 at 2.52, 1 at 2.54 and 2 at 2.58 Å), 6 Zn (2 at 2.71 and 4 at 2.87 Å) and 4 Ti at 3.24 Å", "Co": "4 Zn at 2.49 Å and 5 Ti (2 at 2.52, 1 at 2.54 and 2 at 2.58 Å)", "Zn": "2 Zn at 2.46 Å, 4 Co at 2.49 Å and 6 Ti (2 at 2.71 and 4 at 2.87 Å)"}, "shortest_distances_of_other_pairs_Å": {"Co–Co": 3.01}, "lowest_mixture_of_other_formulas": [{"formula": "Ti3Co4Zn", "space_group": "R-3m", "share_of_atoms": 0.642, "formation_energy_eV_per_atom": -0.363, "structure_is_from": "Alexandria"}, {"formula": "TiZn2", "space_group": "P6_3/mmc", "share_of_atoms": 0.278, "formation_energy_eV_per_atom": -0.29, "structure_is_from": "the Materials Project"}, {"formula": "Co2Zn11", "space_group": "I-43m", "share_of_atoms": 0.08, "formation_energy_eV_per_atom": -0.065, "structure_is_from": "the Materials Project"}], "energy_above_that_mixture_meV_per_atom": 78}, "structure": {"cell": {"a": 3.975, "b": 8.181, "c": 4.91}, "sites": [["Ti", "4c", 0, 0.2954, 0.25], ["Co", "4c", 0, 0.6063, 0.25], ["Zn", "4a", 0, 0, 0]], "relaxed_in": "r²SCAN", "before_relaxation": {"source": "a calculated one from the Alexandria database", "space_group": "Cmcm", "cell": {"a": 4.009, "b": 8.24, "c": 4.941}, "sites": [["Ti", "4c", 0, 0.2946, 0.25], ["Co", "4c", 0, 0.6065, 0.25], ["Zn", "4a", 0, 0, 0]]}}, "notes_on_the_results": {"notes": ["The magnetic order is undecided, since the lowest states are too close to rank with confidence. DFT often gives a metal weak moments that the real one lacks, so this one's may not be real."]}, "run_times": {"relaxation_and_ground_state": ["The learned potential PET-OMat, first guess at the structure, which DFT may not use (6 atoms): 10 s on 4 vCPUs (AMD EPYC).", "r²SCAN single point, 9 runs (6 atoms): from 7 s (600 k-points, light settings) to 21 s (560 k-points, spin-polarised, light settings) on 4 vCPUs (AMD EPYC), summing to 1.7 min.", "r²SCAN single point, 8 runs (12 atoms, spin-polarised): from 11 s (280 k-points, light settings) to 26 s (378 k-points, light settings) on 16 vCPUs (AMD EPYC), summing to 2.4 min.", "r²SCAN relaxation, 2 runs (6 atoms, 480 k-points, 6 steps): 20 to 21 s each on 4 vCPUs (AMD EPYC).", "r²SCAN relaxation, 2 runs: 8 s (6 atoms, 1,080 k-points, 5 steps) and 39 s (12 atoms, 540 k-points, spin-polarised, 6 steps) on 16 vCPUs (AMD EPYC).", "r²SCAN single point with band energies (12 atoms, 540 k-points, bands at 250 k-points, spin-polarised): 26 s on 16 vCPUs (AMD EPYC).", "Together these used 68 vCPU-minutes."]}}